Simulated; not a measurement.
{"formula": "SrCa5O6", "space_group": "C2/m", "property": "lattice thermal conductivity", "of": {"temperature_K": 300}, "method": {"name": "the phonons' Boltzmann equation with three-phonon, four-phonon and isotope scattering, and wave-like tunnelling between branches, on forces from r²SCAN", "program": "The DFT code, phono3py 4.13 and FourPhonon 1.3, with our own scripts for the force constants", "known_error": "In our test of r²SCAN near 300 K on 44 crystals that are bonded in three dimensions, it lay typically 13% above single crystals' measured values and 50% above polycrystals', and one in ten was off by a factor of 2."}, "notes": ["Sr and Ca are ordered here on sites with like surroundings, over which a real sample may mix them at random. The conductivity is the ordered model's. Scattering by disorder is left out, so the disordered alloy's may be several times lower, above all where it mixes unlike masses.", "The conductivity is a mean over directions, for the perfect lattice as it is at 0 K, whether or not that survives to this temperature.", "The force constants were fitted to the forces in 118 randomly displaced supercells, with Born charges found by perturbation theory with r²SCAN.", "The strongest bonds set the cubic forces' share, which says little of a loosely held atom.", "The carriers' medians are weighted by the heat that each mode carries, and that of the free path needn't be the product of the other two. These medians follow whichever modes still carry the heat, so more scattering can raise them.", "Branches are counted from the lowest at each wavevector.", "The phonons' mesh has 810 wavevectors, and a listed mode's share of the heat is that of all its equivalent wavevectors together. The modes nearest Γ also stand for the longer waves that the mesh misses, so their shares, and those of the lowest frequencies, depend on the mesh.", "Tunnelling between branches is in the conductivity, and is left out of the shares of the heat and of the medians.", "The grains' walls are taken to scatter every phonon. The values by axis within one grain have the bulk crystal's tunnelling.", "This cell is nearly made up of copies of a smaller one, whose branches it folds together, so tunnelling's share isn't settled. In our test, on structures that a learned potential relaxed and with its forces, practically pure MgO, Si and AlN in cells of 16 to 64 atoms got 11 to 25% less conductivity than in their own cells, and up to 22% of it counted as tunnelling, against under 1%.", "An element's sites are numbered in the order in which the structure lists them.", "Wavevectors q are in the reciprocal axes of the conventional cell.", "The remaining notes are on the crystal's structure and ground state.", "The gap in r²SCAN is typically 20 to 30% too narrow, by our tests."], "structure": {"cell": {"a": 5.954, "b": 10.314, "c": 5.949, "beta": 109.48}, "sites": [["Sr", "2a", 0, 0, 0], ["Ca", "2d", 0, 0.5, 0.5], ["Ca", "4g", 0, 0.3334, 0], ["Ca", "4h", 0, 0.1683, 0.5], ["O", "4i", 0.2582, 0, 0.7435], ["O", "8j", 0.2433, 0.3281, 0.7462]], "relaxed_in": "r²SCAN", "starting_structure": "a calculated one from the Alexandria database"}, "values": {"conductivity_W_per_m_K": 8.9, "conductivity_by_axis_W_per_m_K": {"a": 9.2, "b": 8.2, "c": 9.5}, "principal_conductivities_W_per_m_K": [8.2, 8.9, 9.6], "isotopically_pure_conductivity_W_per_m_K": 9.0, "conductivity_in_100_nm_grains_W_per_m_K": 5.5, "conductivity_by_axis_within_one_100_nm_grain_W_per_m_K": {"a": 5.6, "b": 5.0, "c": 5.7}, "frequency_below_which_heat_is_carried_in_100_nm_grains_cm-1": {"50%": 111, "90%": 258}, "percent_of_heat_by_the_lowest_three_branches_in_100_nm_grains": 62, "lattice_thermal_diffusivity_mm2_per_s": 3.6, "isochoric_heat_capacity_MJ_per_m3_K": 2.46, "heat_carriers": {"median_free_path_nm": 48, "median_speed_km_per_s": 4.1, "median_lifetime_ps": 9.7, "percent_of_heat_capacity_that_carries_half_the_heat": 0.65}, "frequency_below_which_heat_is_carried_cm-1": {"50%": 79, "90%": 230}, "percent_of_heat_by_frequency_cm-1": {"0 to 50": 31, "50 to 100": 30, "100 to 150": 15, "150 to 200": 5, "200 to 250": 11, "250 to 300": 3, "over 300": 4}, "percent_of_heat_by_branch": {"1": 34, "2": 22, "3": 21, "4": 1, "5": 1, "6": 1, "7 to 36": 21}, "modes_that_carry_the_most_heat": [{"branch": 1, "at": "q = (0, 1/5, 0)", "equivalent_wavevectors": 2, "frequency_cm-1": 29, "speed_km_per_s": 4.4, "lifetime_ps": 150, "percent_of_heat": 3.9}, {"branch": 1, "at": "q = (1/9, 0, −1/9)", "equivalent_wavevectors": 2, "frequency_cm-1": 33, "speed_km_per_s": 4.3, "lifetime_ps": 160, "percent_of_heat": 3.9}, {"branch": 1, "at": "q = (0, 1/5, 1/9)", "equivalent_wavevectors": 4, "frequency_cm-1": 41, "speed_km_per_s": 4.3, "lifetime_ps": 88, "percent_of_heat": 3.6}, {"branch": 2, "at": "q = (1/9, 0, −1/9)", "equivalent_wavevectors": 2, "frequency_cm-1": 34, "speed_km_per_s": 4.3, "lifetime_ps": 140, "percent_of_heat": 3.5}, {"branch": 3, "at": "q = (0, 0, 1/9)", "equivalent_wavevectors": 2, "frequency_cm-1": 50, "speed_km_per_s": 7.4, "lifetime_ps": 46, "percent_of_heat": 3.2}, {"branch": 1, "at": "q = (1/9, 1/5, 0)", "equivalent_wavevectors": 4, "frequency_cm-1": 41, "speed_km_per_s": 4.3, "lifetime_ps": 73, "percent_of_heat": 3.0}, {"branch": 3, "at": "q = (1/9, 0, 0)", "equivalent_wavevectors": 2, "frequency_cm-1": 49, "speed_km_per_s": 7.4, "lifetime_ps": 41, "percent_of_heat": 2.8}, {"branch": 3, "at": "q = (0, 1/5, 0)", "equivalent_wavevectors": 2, "frequency_cm-1": 48, "speed_km_per_s": 7.4, "lifetime_ps": 26, "percent_of_heat": 1.8}], "heat_capacity_weighted_anharmonic_linewidth_percent_of_frequency": 1.9, "cubic_forces_at_classical_thermal_displacements_percent_of_harmonic": 14, "four_phonon_percent_of_heat_carrying_phonons_scattering": 7, "tunnelling_percent_of_conductivity": null}, "ground_state": {"method": "r²SCAN", "program": "dft", "energy_above_hull_meV_per_atom": 19, "magnetic_order": "none"}, "notes_on_the_results": {"notes": ["The direction of the lowest principal value lies along b.", "The conductivity would be 8% higher without four-phonon scattering, and unchanged in the relaxation-time approximation.", "Our own correction for the longest sound waves, which phono3py's mesh samples poorly, gives 14% of the conductivity.", "Tunnelling isn't calculated again for the mean values without four-phonon scattering, with one isotope of each element and in grains, but is held at 0.50 W/(m K).", "By the fitted force constants, the lowest optical mode at Γ is 153 cm⁻¹, with 55% of its kinetic energy on Sr and 41% on Ca (30% on Ca3 and 10% on Ca2); and the lowest mode of the waves that double the cell, at q = (0, 0, 1/2), is 109 cm⁻¹, moving the atoms mostly along a, with 57% of its kinetic energy on Sr and 34% on Ca (34% on Ca2).", "A separate calculation of its harmonic spectrum, by frozen waves, found no imaginary mode at its own wavevectors."]}, "run_times": {"this_property": ["Drawing of randomly displaced supercells: 2 s on 4 vCPUs (Intel Xeon).", "r²SCAN single point, 106 runs: from 9 s (36 atoms, 4 k-points) to 28 s (48 atoms, 2×2×2 k-mesh) on 4 vCPUs (AMD EPYC), summing to 30 min.", "r²SCAN single point, 16 runs (60 atoms): from 9 s to 15 s (both of those: 2×2×2 k-mesh) on 16 vCPUs (AMD EPYC), summing to 3.2 min.", "r²SCAN DFPT permittivity and Born charges with their ground state (12 atoms, 60 k-points, further k-points of its own for the field's response): 12 s on 16 vCPUs (AMD EPYC).", "phono3py and FourPhonon, phonon Boltzmann transport with three-phonon scattering and randomly sampled four-phonon processes, after a fit of force constants to given forces (12 atoms, 810 three-phonon q-points): 6.4 min on 16 vCPUs (AMD EPYC).", "Together these used 4.6 vCPU-hours."]}}